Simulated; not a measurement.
{"defect": "interstitial O", "place": "1.9 Å into the Si from interface 2, the lower (001) face of Si under Al₂O₃", "stack": "Al₂O₃ on Si(001)", "series": ["interstitial O in a stack of Al₂O₃ on Si(001), by its depth at interface 2, the lower (001) face of Si under Al₂O₃"], "model": "The clean cell has 255 atoms and is 10.9 × 10.9 Å in the plane. It repeats 17 Å of Si and 15 Å of amorphous Al₂O₃, with no vacuum. The cell is a periodic stack of 17 Å of Si(001), at its own r²SCAN lattice in the plane, and 15 Å of amorphous Al₂O₃, of about 3.2 g/cm³. The channel's two faces have 24 Si–O and 4 Si–H bonds, and 2 Si–Si between their own atoms. The film has just enough oxygen to close every shell. The learned potentials NEP89 and PET-MAD melted the film and cooled it over about 110 ps, with restraints that kept the faces' chosen bonds, the layers and a small dipole, and kept it from crystallising. It was chosen from several such quenches for a clean gap and a weak field in the channel, in r²SCAN. r²SCAN made and undid 12 defects in it, to let it settle, and relaxed its atoms and its period. A real interface has many local structures, and this is only one model. The disorder of so small a cell leaves a built-in field of about 0.7 V/nm in the film, in HSE06, which shifts its levels with depth.", "method": "Plane-wave PAW DFT in our DFT code, with waves that fade out about a cutoff of 510 eV and end at 561, the one k-point (¼, ¼, ¼) and 0.01 eV of Gaussian smearing. The meta-GGA r²SCAN and the screened hybrid HSE06 each relaxed all the atoms, at a fixed lattice. The learned potential PET-MAD, which knows no charge, relaxed 68 starts near this site and proposed 24 forms. Rough neutral single points, and then the relaxed states' orbitals, suggested which charges could be stable with the Fermi level between about -1.6 and 2.0 eV on HSE06's scale below. No charge past ±4 was tried, nor past ±2 in a cell that differs from the clean one only by an O atom or an added H. r²SCAN relaxed the likeliest forms, and some that were built by rule, with the charge +1, 0, −1 or −2. In each charge that it held, it also relaxed any new form among the lowest two that another learned potential found from those forms and 32 or more distortions. That search had two rounds, whose starts and forms are counted together, repeats included. The second had more and other distortions, and handed up to twice as many forms to r²SCAN. In the end each charge's Gaussian was moved across the layers from the defect's centre, by its fitted dipole over that charge and by 4 Å at most. The dipole was fitted again there, and that correction is the one used unless it gave a lower energy. The forms were then ranked again. HSE06 relaxed the lowest of them and further starts, with the charge +1, 0, −1 or −2. Each charge's lowest state was then solved again, in every functional, with a free spin and a search for lower electronic states. A charge counts only if it stays at the defect. Its periodic images are removed by this study's own solution of Komsa and Pasquarello's model, with a Gaussian charge and a fitted dipole between layers of calculated permittivity, lined up at the far atoms. As a check, HSE06 relaxed each state again in a cell of twice the area, without that search. A layer's band edges are calculated apart, in the same functional on a k-mesh, and lined up by the potential at its inner atoms. They are the bulk material's, and lack a thin layer's confinement, though a monolayer's are those of the lone sheet. A crystal's have r²SCAN's shift from spin–orbit coupling, which nothing else has, and a glass's lie in the tails of its bands. No energy has vibrations or temperature.", "known_errors": "Against 10 measured levels of dangling bonds at Si and SiC under SiO₂, HSE06 was 0.58 eV off on average (28% of the gap). That failed our check, as it did no better between like cases than predicting no change. On Si its +1/0 levels were on average 0.31 eV too low (28%), and its 0/−1 levels 0.13 eV too high (12%). On SiC those of a C adatom over a second-layer C, which may not be the measured centre, were 2.01 eV too high (62%). Against 46 measured levels of main-group defects in bulk crystals, placed in the middle of such stacks' channels, HSE06 gave a value for 43, and was 0.13 eV off on average (7% of the gap). That missed our marks, but beat predicting no change between like cases. Against 24 measured levels of transition metals placed likewise, HSE06 was 0.18 eV off on average (13% of the gap). That passed our check. Against 9 measured levels in insulators, which are less surely assigned, HSE06 gave a value for 7, and was 0.54 eV off on average (8% of the insulator's calculated gap), mostly too low. That missed our marks, but beat predicting no change between like cases. Against 36 measured valence offsets at insulators, HSE06 was 0.73 eV off on average (36% of their size), mostly too low. That missed our marks, but beat predicting no change between like cases. HSE06's isotropic hyperfine couplings were a median of 22% from 9 measured ones. That missed our marks, but beat predicting no change between like cases. This stack's HSE06 barrier for holes from Si into amorphous Al₂O₃, as a mean over its interfaces, is 0.44 eV (14%) under the median of 4 laboratories' measurements, which span 0.8 eV. This stack's HSE06 barrier for electrons from the valence edge of Si into amorphous Al₂O₃, as a mean over its interfaces, is 0.74 eV (22%) under the median of 2 laboratories' measurements. A 4×4 k-mesh moved r²SCAN's formation energies of seven defects by up to 0.03 eV (about 1%) in a stack on Si that is 12 Å wide, and a Si vacancy's by 0.18 eV (about 5%) in one of 11 Å. The search for forms had one round unless the method says two, and it can miss a lower one, above all in a glass. After one round, a harder search put some charge over 0.1 eV lower in r²SCAN in 18 of 70 random defects, by 0.55 eV on average (19% of those formation energies) and up to 1.3. After two, a third round did so in 8 of 50 others, by 0.47 eV on average (23% of those formation energies) and up to 1.0. A state with fewer than two unpaired electrons had our DFT code's light search for lower electronic states, and its standard one lowered none of 180 such states. In 139 defects, VASP's r²SCAN levels on the same structures differed by 0.02 eV on average (0.8% of the first layer's HSE06 gap).", "notes": ["In HSE06's charge −2 the stack has rebonded well beyond the defect, and an atom over 5 Å away has moved by over 1 Å. Its energy and levels include that rearrangement.", "In HSE06's charge −1 and −2 the defect's rebonding has left Si5 short of a bond, about 5 Å away and 0.5 Å into the Si from interface 2, the lower (001) face of Si under Al₂O₃. In charge −1 an unpaired electron is centred there. A carrier on such an atom counts as staying at the defect, but the place given doesn't follow it there.", "A cell of twice the area moves HSE06's energy of charge −2 by +0.16 eV, so the values aren't converged to better than that.", "In charge −1 it lies 0.2 Å into the Si from interface 2, the lower (001) face of Si under Al₂O₃.", "In charge −2 it lies 0.3 Å into the Si from interface 2, the lower (001) face of Si under Al₂O₃.", "At a level outside the gap of Si, one of the two charges would in time give its carrier to those bands. It stays at the defect here, since this thin cell's gap is wider or its own atoms hold it."], "conventions": "Edges, levels and orbitals count from each functional's own valence edge of Si, where that layer comes nearest to the defect. A formation energy has the Fermi level there, and exchanges atoms with O₂ molecules. Atoms keep their numbers in the clean stack. The near atoms' places count from the defect's centre, with z across the layers. Each is at its periodic image nearest that, so a bond may cross the cell's edge. An IAO charge is an atom's charge in our DFT code's intrinsic atomic orbitals. A distortion includes any shift of whole layers against each other, which so small a cell can exaggerate.", "band_edges_eV": {"HSE06": {"Si": {"valence": 0.0, "conduction": 1.13}, "amorphous Al₂O₃": {"valence": -3.42, "conduction": 2.02}}, "HISS": {"Si": {"valence": 0.0, "conduction": 1.41}, "amorphous Al₂O₃": {"valence": -3.88, "conduction": 2.63}}, "TASK": {"Si": {"valence": 0.0, "conduction": 1.0}, "amorphous Al₂O₃": {"valence": -3.1, "conduction": 3.01}}, "r²SCAN": {"Si": {"valence": 0.0, "conduction": 0.76}, "amorphous Al₂O₃": {"valence": -2.83, "conduction": 1.55}}, "G₀W₀ from HSE06, in the bulk crystal, on HSE06's scale, with no like correction to the defect's levels": {"known_error": "G₀W₀'s edges aren't shown to be better than the hybrids'. It has no vertex terms or vibrations, its gap of Si is 1.41 eV, or 26% over the 1.12 measured at room temperature, and a start from r²SCAN made seven crystals' gaps 6 to 15% narrower.", "Si": {"valence": -0.55, "conduction": 0.86}}}, "lowest held charges as the Fermi level rises through the gap of Si": {"HSE06": ["0"], "HISS": ["0"], "TASK": ["0", "−2"], "r²SCAN": ["0"]}, "charge_transition_levels": [{"charges": "0/−1", "eV": {"HSE06": 1.32, "HISS": 1.51, "TASK": 0.83, "r²SCAN": 0.87}, "against Si": {"over the conduction edge": ["HSE06", "HISS", "r²SCAN"], "in the gap": ["TASK"]}, "in_HSE06": {"both_charges_can_be_the_lowest": false, "mass_weighted_distortion_angstrom_root_u": 16.7, "note": "The two charges differ in their bonds, so the distortion and any relaxation energy include that rebonding, which may have a barrier.", "from the edges of Si, eV": {"over_valence": 1.32, "under_conduction": -0.2}, "from the edges of amorphous Al₂O₃, eV": {"over_valence": 4.75, "under_conduction": 0.69}, "eV in a cell of twice the area": 1.24}}, {"charges": "0/−2", "eV": {"HSE06": 1.15, "HISS": 1.44, "TASK": 0.82, "r²SCAN": 0.81}, "against Si": {"over the conduction edge": ["HSE06", "HISS", "r²SCAN"], "in the gap": ["TASK"]}, "in_HSE06": {"both_charges_can_be_the_lowest": true, "mass_weighted_distortion_angstrom_root_u": 16.4, "note": "The two charges differ in their bonds, so the distortion and any relaxation energy include that rebonding, which may have a barrier.", "from the edges of Si, eV": {"over_valence": 1.15, "under_conduction": -0.02}, "from the edges of amorphous Al₂O₃, eV": {"over_valence": 4.57, "under_conduction": 0.87}, "eV in a cell of twice the area": 1.16}}, {"charges": "−1/−2", "eV": {"HSE06": 0.98, "HISS": 1.38, "TASK": 0.81, "r²SCAN": 0.74}, "against Si": {"in the gap": ["HSE06", "HISS", "TASK", "r²SCAN"]}, "in_HSE06": {"both_charges_can_be_the_lowest": false, "mass_weighted_distortion_angstrom_root_u": 3.0, "from the edges of Si, eV": {"over_valence": 0.98, "under_conduction": 0.15}, "from the edges of amorphous Al₂O₃, eV": {"over_valence": 4.4, "under_conduction": 1.04}, "eV in a cell of twice the area": 1.08}}], "U = E(q+1) + E(q−1) − 2E(q), in eV, by q": {"−1": {"HSE06": -0.35, "HISS": -0.14, "TASK": -0.02, "r²SCAN": -0.13}}, "charge_states": [{"charge": "0", "formation_energy_eV": {"HSE06": -3.12, "HISS": -3.39, "r²SCAN": -3.27}, "in_HSE06": {"net_spin_moment_mu_B": 0, "atoms": [{"atom": "O256", "bonds_angstrom": {"Si15": 1.629, "Si24": 1.633}, "bond_angles_degrees": [145.0], "iao_charge": -0.9}, {"atom": "Si15", "bonds_angstrom": {"O256": 1.629, "Si8": 2.318, "Si23": 2.339, "Si7": 2.351}, "bond_angles_degrees": [101.6, 103.3, 107.8, 111.1, 113.9, 119.5], "iao_charge": 0.47, "iao_charge_in_the_clean_stack": -0.1}, {"atom": "Si24", "bonds_angstrom": {"O256": 1.633, "Si14": 2.311, "Si29": 2.348, "Si32": 2.363}, "bond_angles_degrees": [93.1, 109.3, 110.9, 113.3, 113.6, 115.5], "iao_charge": 0.57, "iao_charge_in_the_clean_stack": 0.01}], "new_bonds_angstrom": {"Si15–O256": 1.63, "Si24–O256": 1.63}, "broken_bonds_angstrom": {"Si15–Si24": 3.11}, "largest_move_of_a_host_atom_angstrom": {"within 5 Å": 0.41, "beyond": 0.15}, "included_correction_for_periodic_images_eV": 0.0, "near_atoms_angstrom": {"O256": [0.0, 0.0, 0.0], "Si15": [-1.02, 1.19, -0.46], "Si24": [0.79, -0.67, 1.26], "Si14": [2.09, -2.01, -0.11], "Si7": [-2.66, -0.03, -1.63], "Si29": [-0.73, -1.89, 2.58], "Si8": [0.11, 2.9, -1.52], "Si23": [-2.07, 2.27, 1.33], "Si32": [1.98, 0.89, 2.57], "O125": [-2.21, -0.76, -2.98], "Si6": [0.78, -3.45, -1.48], "O121": [2.64, -0.4, -2.77], "Si10": [-3.48, -1.66, -0.08], "Si3": [3.53, -0.79, -1.5], "H126": [0.54, 2.56, -2.91], "Si21": [-2.08, -3.17, 1.12], "Si16": [1.87, 3.67, -0.17]}}, "change of HSE06's formation energy in a cell of twice the area, eV": 0.14, "higher_forms_without_the_electronic_search": {"HSE06": [{"eV_higher": 0.11, "net_spin_moment_mu_B": 0, "new_bonds_angstrom": {"Si14–O256": 1.63, "Si24–O256": 1.63, "O116–Al253": 1.93}, "broken_bonds_angstrom": {"Si14–Si24": 3.13, "O152–Al253": 2.77, "O227–Al253": 3.15}}], "r²SCAN": [{"eV_higher": 0.06, "net_spin_moment_mu_B": 0, "new_bonds_angstrom": {"Si14–O256": 1.63, "Si24–O256": 1.63, "O116–Al253": 1.93}, "broken_bonds_angstrom": {"Si14–Si24": 3.14, "Al132–O186": 2.38, "O152–Al253": 2.74}}, {"eV_higher": 0.53, "net_spin_moment_mu_B": 0, "new_bonds_angstrom": {"Si24–O256": 1.62, "Si32–O256": 1.62}, "broken_bonds_angstrom": {"Si24–Si32": 3.19}}]}}, {"charge": "−1", "formation_energy_eV": {"HSE06": -1.8, "HISS": -1.88, "r²SCAN": -2.4}, "in_HSE06": {"net_spin_moment_mu_B": 1, "atoms": [{"atom": "O256", "bonds_angstrom": {"Si3": 1.63, "Si8": 1.638}, "bond_angles_degrees": [156.9], "iao_charge": -0.91}, {"atom": "Si5", "bonds_angstrom": {"O123": 1.6, "Si12": 2.349, "Si13": 2.379}, "bond_angles_degrees": [102.1, 122.5, 126.5], "iao_charge": 0.62, "iao_charge_in_the_clean_stack": 0.66}, {"atom": "Si3", "bonds_angstrom": {"O121": 1.6, "O256": 1.63, "Si14": 2.35, "Si11": 2.394}, "bond_angles_degrees": [103.6, 103.8, 104.6, 108.2, 110.9, 124.7], "iao_charge": 1.1, "iao_charge_in_the_clean_stack": 1.09}, {"atom": "O116", "bonds_angstrom": {"Si2": 1.62, "Al253": 1.753}, "bond_angles_degrees": [132.1], "iao_charge": -0.92, "iao_charge_in_the_clean_stack": -0.89}, {"atom": "Si8", "bonds_angstrom": {"H126": 1.486, "O256": 1.638, "Si15": 2.336, "Si16": 2.336}, "bond_angles_degrees": [102.4, 103.0, 105.4, 113.3, 114.9, 115.7], "iao_charge": 0.65, "iao_charge_in_the_clean_stack": 0.07}, {"atom": "Al132", "bonds_angstrom": {"O236": 1.829, "O164": 1.849, "O178": 1.897, "O198": 1.901, "O201": 1.948}, "iao_charge": 1.3, "iao_charge_in_the_clean_stack": 1.29}, {"atom": "O186", "bonds_angstrom": {"Al212": 1.761, "Al174": 1.779, "Al168": 2.141}, "bond_angles_degrees": [87.6, 109.7, 162.7], "iao_charge": -0.9, "iao_charge_in_the_clean_stack": -0.9}, {"atom": "O152", "bonds_angstrom": {"Al145": 1.749, "Al162": 1.839, "Al172": 1.843}, "bond_angles_degrees": [94.9, 109.9, 142.6], "iao_charge": -0.91, "iao_charge_in_the_clean_stack": -0.87}], "new_bonds_angstrom": {"Si3–O256": 1.63, "Si8–O256": 1.64, "O116–Al253": 1.75}, "broken_bonds_angstrom": {"Si3–O116": 3.35, "Si5–Si8": 3.35, "Al132–O186": 2.43, "O152–Al253": 3.02, "O227–Al253": 3.38}, "largest_move_of_a_host_atom_angstrom": {"within 5 Å": 1.07, "beyond": 0.6}, "hirshfeld_spins": {"Si5": 0.42, "Si8": 0.08, "Si13": 0.07, "O123": 0.07}, "hyperfine_couplings_MHz": [{"atom": "Si5", "isotope": "Si-29", "isotropic": -296.8, "principal_values": [-393.5, -250.2, -246.7]}, {"atom": "Si21", "isotope": "Si-29", "isotropic": -53.8, "principal_values": [-63.9, -49.2, -48.2]}, {"atom": "Si13", "isotope": "Si-29", "isotropic": -50.2, "principal_values": [-58.8, -48.2, -43.6]}, {"atom": "O123", "isotope": "O-17", "isotropic": -24.3, "principal_values": [-47.5, -13.2, -12.3]}], "localised_orbitals": [{"eV": 0.15, "spin": "up", "filling": 1.0, "share_on_the_near_atoms": 0.71, "largest_shares": {"Si5": 0.35, "Si13": 0.07, "O123": 0.07, "Si12": 0.06}}], "included_correction_for_periodic_images_eV": 0.04, "near_atoms_angstrom": {"Si24": [0.48, -0.4, 1.18], "Si15": [-0.88, 1.01, -0.17], "Si14": [1.81, -1.76, -0.18], "Si8": [0.69, 2.22, -1.41], "O256": [1.81, 1.08, -1.77], "Si7": [-2.52, -0.08, -1.51], "Si29": [-0.8, -1.77, 2.58], "Si3": [2.88, -0.12, -1.49], "Si32": [1.92, 0.97, 2.5], "Si23": [-2.12, 2.33, 1.32], "O125": [-2.13, -0.75, -2.91], "Si6": [0.73, -3.44, -1.53], "Si10": [-3.47, -1.68, -0.06], "H126": [0.21, 2.74, -2.71], "Si21": [-2.09, -3.13, 1.16], "Si16": [1.9, 3.75, -0.12], "O121": [3.07, -0.8, -2.92], "Si13": [-0.77, -4.63, -0.19], "Si11": [4.61, 0.96, -0.24], "Si12": [-3.41, 3.71, -0.03], "Si5": [-1.75, 4.51, -1.48], "O123": [-1.91, 4.47, -3.07], "Si2": [-4.74, -2.91, -1.54], "O116": [-5.29, -1.75, -2.54], "Al253": [5.05, -1.81, -4.2], "Al172": [-2.94, -3.53, -6.27], "Al145": [-4.94, -4.76, -5.06], "O152": [-4.78, -3.63, -6.37], "Al162": [-5.32, -3.3, -8.1], "O198": [4.27, -4.43, -8.61], "O201": [3.04, 4.4, -9.7], "O236": [2.45, -3.27, -10.49], "Al132": [3.56, -4.72, -10.35], "Al168": [2.89, -2.03, -11.81], "Al212": [-5.44, -1.73, -10.97], "O186": [4.73, -3.12, -11.76], "O178": [5.29, -5.42, -10.67], "O164": [2.92, -5.5, -11.9], "Al174": [-4.95, -4.41, -11.94]}}, "change of HSE06's formation energy in a cell of twice the area, eV": 0.06, "higher_forms_without_the_electronic_search": {"r²SCAN": [{"eV_higher": 1.37, "net_spin_moment_mu_B": 1, "new_bonds_angstrom": {"Si3–O256": 1.66, "Si19–O256": 1.72, "O116–Al253": 1.76}, "broken_bonds_angstrom": {"Si3–O116": 3.08, "Si19–Si27": 3.22, "Al132–O186": 2.41, "O152–Al253": 2.9}}]}}, {"charge": "−2", "formation_energy_eV": {"HSE06": -0.82, "HISS": -0.5, "r²SCAN": -1.66}, "in_HSE06": {"net_spin_moment_mu_B": 0, "atoms": [{"atom": "O256", "bonds_angstrom": {"Si3": 1.613, "Si8": 1.699}, "bond_angles_degrees": [166.9], "iao_charge": -0.94}, {"atom": "Si3", "bonds_angstrom": {"O121": 1.604, "O256": 1.613, "Si14": 2.36, "Si11": 2.404}, "bond_angles_degrees": [102.9, 103.6, 106.4, 108.6, 111.1, 123.5], "iao_charge": 1.11, "iao_charge_in_the_clean_stack": 1.09}, {"atom": "O116", "bonds_angstrom": {"Si2": 1.625, "Al253": 1.745}, "bond_angles_degrees": [131.6], "iao_charge": -0.92, "iao_charge_in_the_clean_stack": -0.89}, {"atom": "Si5", "bonds_angstrom": {"O123": 1.626, "Si12": 2.404, "Si13": 2.433}, "bond_angles_degrees": [91.7, 115.0, 119.8], "iao_charge": 0.47, "iao_charge_in_the_clean_stack": 0.66}, {"atom": "Si8", "bonds_angstrom": {"H126": 1.495, "O256": 1.699, "Si15": 2.331, "Si16": 2.334}, "bond_angles_degrees": [94.9, 95.8, 97.0, 112.0, 122.3, 122.6], "iao_charge": 0.55, "iao_charge_in_the_clean_stack": 0.07}, {"atom": "Al132", "bonds_angstrom": {"O236": 1.831, "O164": 1.852, "O198": 1.894, "O178": 1.898, "O201": 1.949}, "iao_charge": 1.3, "iao_charge_in_the_clean_stack": 1.29}, {"atom": "O186", "bonds_angstrom": {"Al212": 1.761, "Al174": 1.779, "Al168": 2.149}, "bond_angles_degrees": [87.3, 109.9, 162.8], "iao_charge": -0.9, "iao_charge_in_the_clean_stack": -0.9}, {"atom": "O152", "bonds_angstrom": {"Al145": 1.755, "Al162": 1.833, "Al172": 1.845}, "bond_angles_degrees": [94.5, 110.2, 143.1], "iao_charge": -0.91, "iao_charge_in_the_clean_stack": -0.87}], "new_bonds_angstrom": {"Si3–O256": 1.61, "Si8–O256": 1.7, "O116–Al253": 1.75}, "broken_bonds_angstrom": {"Si3–O116": 3.38, "Si5–Si8": 2.78, "Al132–O186": 2.42, "O152–Al253": 3.03, "O227–Al253": 3.38}, "largest_move_of_a_host_atom_angstrom": {"within 5 Å": 1.02, "beyond": 1.05}, "included_correction_for_periodic_images_eV": 0.12, "near_atoms_angstrom": {"Si24": [0.47, -0.41, 1.17], "Si15": [-0.87, 1.02, -0.17], "Si14": [1.82, -1.77, -0.18], "O256": [1.77, 1.15, -1.63], "Si8": [0.57, 2.33, -1.45], "Si7": [-2.52, -0.07, -1.49], "Si3": [2.83, -0.06, -1.45], "Si29": [-0.8, -1.78, 2.57], "Si32": [1.92, 0.98, 2.49], "Si23": [-2.13, 2.33, 1.32], "O125": [-2.13, -0.74, -2.9], "Si6": [0.72, -3.46, -1.49], "Si10": [-3.47, -1.68, -0.05], "H126": [0.34, 2.59, -2.91], "Si21": [-2.06, -3.15, 1.13], "Si16": [1.88, 3.74, -0.13], "O121": [3.01, -0.72, -2.9], "Si11": [4.62, 0.98, -0.24], "Si5": [-1.46, 4.23, -1.54], "Si13": [-0.82, -4.71, -0.23], "Si12": [-3.3, 3.76, -0.08], "O123": [-1.85, 4.41, -3.11], "Si2": [-4.76, -2.9, -1.53], "O116": [-5.34, -1.75, -2.52], "Al253": [5.05, -1.81, -4.19], "Al172": [-2.94, -3.54, -6.25], "Al145": [-4.94, -4.76, -5.04], "O152": [-4.78, -3.63, -6.37], "Al162": [-5.33, -3.3, -8.09], "O198": [4.27, -4.43, -8.61], "O201": [3.04, 4.4, -9.71], "O236": [2.45, -3.27, -10.5], "Al132": [3.56, -4.72, -10.35], "Al168": [2.88, -2.02, -11.81], "Al212": [-5.45, -1.73, -10.96], "O186": [4.73, -3.12, -11.75], "O178": [5.3, -5.42, -10.67], "O164": [2.92, -5.5, -11.9], "Al174": [-4.95, -4.41, -11.94]}}, "change of HSE06's formation energy in a cell of twice the area, eV": 0.16, "higher_forms_without_the_electronic_search": {"r²SCAN": [{"eV_higher": 0.52, "net_spin_moment_mu_B": 0, "new_bonds_angstrom": {"Si3–O256": 1.64, "Si16–O256": 1.76, "O116–Al253": 1.75}, "broken_bonds_angstrom": {"Si3–O116": 3.31, "Si16–Si22": 2.66, "Al132–O186": 2.45, "O152–Al253": 2.93}}, {"eV_higher": 0.69, "net_spin_moment_mu_B": 0, "new_bonds_angstrom": {"Si3–O256": 1.65, "Si19–O256": 1.83, "O116–Al253": 1.75}, "broken_bonds_angstrom": {"Si3–O116": 3.14, "Al132–O186": 2.42, "O152–Al253": 2.92}}]}}], "to_add_to_HSE06's_formation_energies_eV": {"with O from amorphous Al₂O₃ that is in equilibrium with the element Al": 5.0}, "charges_tried_and_not_held": {"HSE06": {"+1": "a hole lay in the stack's own filled states, wholly or in part"}, "r²SCAN": {"+1": "a hole lay in the stack's own filled states, wholly or in part"}}, "agreement_of_the_functionals": {"formation_energies_of_one_sign": "3 of 3"}, "run_times": ["r²SCAN relaxation in our DFT code (255 atoms): 63 s on 16 vCPUs (AMD EPYC).", "search of the defect's forms with the learned potential PET-MAD, 2 runs (256 atoms): 430 to 444 s each on 16 vCPUs (AMD EPYC).", "r²SCAN single point with a search for lower states in our DFT code (255 atoms): 123 s on 16 vCPUs (AMD EPYC).", "r²SCAN rough single points on the proposed forms in our DFT code, 4 runs (256 atoms): 72 to 382 s each on 16 vCPUs (AMD EPYC, AMD EPYC 9755, Intel Xeon).", "r²SCAN relaxation in our DFT code, 19 runs (255 to 256 atoms): 11 to 18 s each on one H100.", "relaxations with a learned potential, and not DFT, 4 runs (256 atoms): 8 to 17 s each on one shared H100.", "r²SCAN single point with a search for lower states in our DFT code, 3 runs (256 atoms): 11 to 14 s each on one H100.", "HSE06 relaxation in our DFT code (255 atoms): 289 s on 16 vCPUs (AMD EPYC).", "HSE06 single point with a search for lower states in our DFT code (255 atoms): 433 s on 32 vCPUs (AMD EPYC).", "HSE06 relaxation in our DFT code, 8 runs (256 to 511 atoms): 14 to 64 s each on one H100.", "HSE06 single point with a search for lower states in our DFT code, 4 runs (256 atoms): 32 to 44 s each on one H100.", "HISS single point with a search for lower states in our DFT code, 3 runs (256 atoms): 48 to 57 s each on one H100.", "HISS single point with a search for lower states in our DFT code (255 atoms): 512 s on 32 vCPUs (AMD EPYC).", "TASK single point with a search for lower states in our DFT code, 3 runs (256 atoms): 11 to 13 s each on one H100.", "TASK single point with a search for lower states in our DFT code (255 atoms): 87 s on 16 vCPUs (AMD EPYC).", "HSE06 relaxation in our DFT code (510 atoms): 31 s on one H200."]}